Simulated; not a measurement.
{"formula": "VSe", "space_group": "P6_3/mmc", "property": "effective masses", "method": {"name": "r²SCAN without spin–orbit coupling or phonons, as the bare bands' conductivity masses, averaged over each edge's carriers at 300 K", "program": "The DFT code and BoltzTraP2 26.3.1", "known_error": "We have no test on magnets, whose masses depend strongly on the functional."}, "notes": ["A carrier's mass is the harmonic mean over directions.", "The distance to the next band is the least at one k-point, among the states within 0.1 eV of the edge.", "The masses are averaged over magnetic domains.", "The moments are held in their order, which a real crystal may have lost at 300 K. Another order, even of nearly the same energy, can halve or double a heavy mass.", "The magnetic cell is 4 times as large as the crystal's primitive cell. That folds the bands, so the next band can be the same one, brought from another wavevector.", "The remaining notes are on the crystal's structure and ground state.", "A non-collinear magnetic order, of which none was calculated, may be lower.", "r²SCAN can choose the wrong magnetic order, or give one to a crystal that really has none."], "caution": "Some of these results are doubtful; see the notes after them.", "structure": {"cell": {"a": 3.75, "c": 6.048}, "sites": [["V", "2a", 0, 0, 0], ["Se", "2c", "1/3", "2/3", 0.25]], "relaxed_in": "r²SCAN", "starting_structure": "a measured one from the Crystallography Open Database"}, "values": {"electron_mass_mₑ": 1.6, "electron_masses_by_direction_mₑ": {"in the ab plane": 6.8, "along c": 0.61}, "electron_density_of_states_mass_mₑ": 5.5, "effective_density_of_conduction_states_at_300_K_per_cm3": 3.3e+20, "distance_to_the_next_conduction_band_of_its_spin_eV": 0.0, "hole_mass_mₑ": 2.7, "hole_masses_by_direction_mₑ": {"in the ab plane": 2.3, "along c": 4.1}, "hole_density_of_states_mass_mₑ": 5.2, "effective_density_of_valence_states_at_300_K_per_cm3": 2.9e+20, "distance_to_the_next_valence_band_of_its_spin_eV": 0.0}, "ground_state": {"method": "r²SCAN", "program": "dft", "energy_above_hull_meV_per_atom": 0, "magnetic_order": "antiferromagnetic"}, "notes_on_the_results": {"notes": ["The gap of these bands, 1.32 eV, is well under HSE06's, 2.69, but HSE06 can overstate the gaps of such compounds, so either may be the nearer.", "The remaining notes are on the crystal's structure and ground state.", "Its volume ends 11% larger than in the measured structure from which it began, which is beyond the usual error.", "In its magnetic order, a distortion strains the crystal by up to 0.9% and shifts atoms by up to 0.08 Å, which is averaged out in the structure that is given.", "Without a U, the gap in r²SCAN of a compound with moments on an open d shell can be several times too narrow."]}, "run_times": {"this_property": ["r²SCAN single point with band energies, 7 runs (16 atoms, 216 k-points, spin-polarised): from 30 s (bands at 2 k-points) to 1.9 min (bands at 275 k-points) on 16 vCPUs, summing to 7.9 min.", "BoltzTraP2, band interpolation and Boltzmann transport (16 atoms, 26 bands, 572 irreducible k-points): 27 s on 4 vCPUs (Intel Xeon).", "Together these used 2.1 vCPU-hours."]}}